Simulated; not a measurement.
{"material": "amorphous Si₅₄Ge₂₂Ti₁₆B₈ oxide", "nominal_atomic_percent": {"B": 2.7, "Ge": 7.43, "O": 66.22, "Si": 18.24, "Ti": 5.41}, "how_its_cells_were_made": "The learned potential PET-MAD-S 1.6 cooled 6 melts of about 99 atoms (starting temperature 4100 to 4500 K) at 110 to 120 K/ps, with its pressure corrected to DFT's, to 45% of their starting temperature, and then to 300 K in a few ps. VASP, in r²SCAN+rVV10 without spin, then relaxed each glass's atoms and volume at 0 K. Springs kept the hot anions from pairing. So fast a quench leaves more disorder than a real glass has, and the composition may really crystallise or unmix.", "cell": "Number 3 of 6. One cell's values scatter about the glass's.", "atoms_in_the_cell": {"B": 2, "Ge": 8, "O": 65, "Si": 18, "Ti": 5}, "structure": {"method": "A learned potential's quench, last relaxed in r²SCAN+rVV10 by our DFT code.", "cubic_cell_side_angstrom": 11.604, "positions_angstrom": {"B": [[7.86, 5.97, 10.95], [3.92, 1.87, 9.48]], "Ge": [[5.53, 0.37, 4.3], [7.2, 9.61, 5.83], [10.01, 6.86, 3.16], [3.2, 5.37, 3.9], [4.93, 8.41, 9.75], [6.77, 10.76, 11.18], [1.02, 0.85, 8.32], [3.91, 7.4, 0.89]], "O": [[6.35, 1.79, 3.74], [8.33, 0.8, 7.52], [2.16, 7.4, 0.56], [4.49, 11.04, 3.26], [7.94, 7.28, 11.34], [8.15, 7.15, 7.01], [5.97, 0.38, 0.54], [4.63, 4.06, 0.54], [8.72, 5.54, 9.96], [8.54, 8.85, 5.02], [3.26, 3.04, 9.23], [2.88, 6.95, 3.23], [5.91, 5.78, 7.07], [5.0, 6.27, 1.71], [8.05, 10.04, 0.48], [3.41, 8.84, 9.02], [5.43, 9.84, 10.58], [3.43, 11.1, 0.86], [3.33, 6.19, 6.88], [5.99, 8.36, 6.15], [10.49, 8.39, 6.81], [4.09, 3.7, 6.83], [4.59, 7.16, 10.88], [8.04, 9.85, 7.4], [11.09, 4.11, 9.42], [4.43, 8.86, 1.69], [4.64, 0.91, 5.71], [0.05, 3.47, 2.49], [11.06, 0.48, 7.61], [0.71, 6.62, 6.99], [9.05, 2.81, 3.06], [1.84, 5.17, 5.0], [2.08, 1.75, 7.22], [0.01, 7.38, 2.69], [11.5, 6.73, 9.77], [4.01, 1.86, 1.66], [3.2, 4.05, 2.83], [11.03, 2.82, 0.08], [4.69, 5.28, 4.81], [8.06, 3.99, 5.29], [9.72, 5.24, 2.6], [10.62, 4.06, 4.83], [6.19, 7.79, 8.73], [3.48, 10.63, 7.06], [1.63, 4.28, 7.52], [1.87, 11.11, 9.02], [6.82, 10.89, 4.76], [5.99, 11.11, 7.48], [0.77, 1.83, 9.72], [0.2, 5.32, 0.55], [9.86, 2.67, 6.83], [4.01, 1.37, 10.71], [9.76, 1.89, 9.43], [4.44, 1.2, 8.4], [10.67, 8.18, 0.28], [8.84, 7.88, 2.4], [2.0, 3.36, 0.66], [6.6, 4.34, 2.43], [0.99, 8.4, 5.07], [7.54, 11.34, 9.72], [6.93, 5.16, 11.54], [9.88, 6.72, 4.9], [2.18, 9.72, 2.78], [1.3, 9.14, 7.52], [9.81, 5.18, 7.19]], "Si": [[9.75, 1.46, 7.85], [2.78, 3.17, 7.67], [4.57, 0.2, 7.16], [2.55, 9.9, 8.17], [4.56, 5.21, 6.43], [7.48, 11.18, 8.13], [5.84, 4.98, 1.14], [9.25, 7.76, 5.97], [1.84, 5.58, 6.58], [6.54, 7.26, 7.24], [3.44, 3.35, 1.39], [11.03, 2.65, 10.09], [9.54, 4.04, 6.05], [4.38, 0.76, 0.53], [3.63, 10.19, 2.18], [10.29, 3.86, 3.26], [0.45, 3.76, 0.95], [0.46, 8.17, 6.59]], "Ti": [[7.41, 3.27, 3.68], [8.92, 8.44, 0.68], [1.5, 8.15, 3.38], [0.42, 6.98, 11.5], [10.25, 5.58, 8.96]]}}, "density": {"method": "The volume that VASP's r²SCAN+rVV10 gave after the learned potential's quench.", "known_error": "It was 4% from the measured density (root mean square) in 45 oxide glasses and dense films.", "caution": "Some of these results are doubtful; see the notes after them.", "g_per_cm3": 2.54, "notes_on_the_results": {"caution": ["In this cell, 9.3% of the volume lies over 2.2 Å from any atom, where another cell of this glass has 1%. Such holes can put the density, the conductivity and the dielectric constants far under a dense film's."]}}, "thermal_conductivity": {"method": "Calculated by the harmonic theory of Allen and Feldman, in r²SCAN+rVV10 without spin, by our plane-wave PAW DFT code. That relaxed the cell's atoms again at its volume, to 0.003 eV/Å, and found its force constants by perturbation theory, at 500 eV and Γ. They were interpolated to 4×4×4 wavevectors, with the long-ranged forces of the Born charges. A mode's diffusivity sums its couplings to the others by the heat flux, and we gave that sum's delta function a Gaussian's standard deviation of 1.4 meV, which is four spacings of the lower half of the modes. The modes have Bose–Einstein statistics, and the structure is frozen at every temperature. Anharmonicity, the long free paths of sound waves, any electrons' heat and a film's interfaces are left out.", "known_error": "It usually reads low, and it failed its check on films. For about 55 bulk oxide glasses at room temperature, it gave a median 0.8 of the measured value, and 0.65 to 1.1 for eight in ten. About a quarter of those were measured as diffusivities, which we multiplied by our own heat capacities. For 19 oxide and nitride films the median was 0.8 too, but that range was 0.5 to 1.6, and it predicted the changes between one laboratory's films no better than assuming none. In–Zn and In–Ga–Zn oxides read 0.45 to 0.75, and no oxide of Hf or Zr could be checked. Other temperatures are nearly unchecked, and the cold values can be much lower still, as Si₃N₄'s was at 100 K.", "at_300_k_w_per_m_k": 0.698, "along_x_y_and_z_at_300_k_w_per_m_k": [0.74, 0.664, 0.691], "by_temperature_w_per_m_k": {"100 K": 0.4, "150 K": 0.521, "200 K": 0.6, "250 K": 0.656, "300 K": 0.698, "400 K": 0.757, "500 K": 0.793, "600 K": 0.818}}, "dielectric_response": {"method": "Perturbation theory in r²SCAN+rVV10 by our DFT code, on a shifted 2×2×2 mesh, with the ions' part from the harmonic modes at Γ. One soft mode can dominate that part in a cell.", "known_error": "These weren't themselves checked against measurements. In 356 oxide cells both constants were a median 2% above those of a method in VASP, whose static constant erred by about 25% against measured oxides. That one was 1.6 to 1.8 times too high for five of nine films with much La or Zr, and only 0.4 to 0.6 of the four highest measured constants, those of Nb₂O₅, SrTa₂O₆, LaLuO₃ and a bismuth borate.", "electronic_dielectric_constant": 2.42, "static_dielectric_constant": 5.05, "mean_born_charges_e": {"B": 2.48, "Ge": 3.39, "O": -1.71, "Si": 3.33, "Ti": 3.9}}, "run_times": ["r²SCAN+rVV10 relaxation, perturbation theory with a field and Allen–Feldman sums in our DFT code (98 atoms): 498 s on 16 vCPUs (AMD EPYC)."]}